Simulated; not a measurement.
{"formula": "Ta4MoSe9S", "space_group": "R3m", "property": "band gap", "method": {"name": "HSE06, without phonons or spin–orbit coupling", "program": "dft", "known_error": "In our tests HSE06 left no gap in two magnets that are measured to have one of about 1 eV or more."}, "notes": ["The calculation keeps the crystal's symmetry, so it could miss a gap that needs orbitals or charges to order, or atoms to pair.", "Spin–orbit coupling, which is left out, can open a gap in a partly filled 4d or 5d shell.", "An atomic sphere holds only a third to three quarters of a 4d or 5d ion's spin.", "The remaining notes are on the crystal's structure and ground state.", "The magnetic orders were compared without spin–orbit coupling, which is strong on Ta, and can change which is lowest."], "caution": "The crystal's structure or ground state is in some doubt; see the notes after the results.", "values": {"band_gap_eV": 0.0, "sizes_of_the_largest_moments_within_atomic_spheres_μB": {"Ta": 0.42}}, "structure": {"cell": {"a": 3.414, "c": 96.698}, "sites": [["Ta", "3a", 0, 0, 0], ["Ta", "3a", 0, 0, 0.2002], ["Ta", "3a", 0, 0, 0.4007], ["Ta", "3a", 0, 0, 0.7989], ["Mo", "3a", 0, 0, 0.6], ["Se", "3a", 0, 0, 0.1498], ["Se", "3a", 0, 0, 0.316], ["Se", "3a", 0, 0, 0.3507], ["Se", "3a", 0, 0, 0.5162], ["Se", "3a", 0, 0, 0.5509], ["Se", "3a", 0, 0, 0.7167], ["Se", "3a", 0, 0, 0.7514], ["Se", "3a", 0, 0, 0.9166], ["Se", "3a", 0, 0, 0.9501], ["S", "3a", 0, 0, 0.1167]], "relaxed_in": "r²SCAN+rVV10", "starting_structure": "a calculated one, made by putting other elements into a structure from the Materials Project or the Crystallography Open Database and relaxing it with the learned potential PET-OMat"}, "ground_state": {"method": "r²SCAN+rVV10", "program": "dft", "energy_above_hull_meV_per_atom": 12, "band_gap_eV": 0.0, "band_gap_with_spin_orbit_eV": 0.0, "magnetic_order": "ferromagnetic", "kind_of_order_is_decided_in_this_method": false}, "notes_on_the_results": {"notes": ["It isn't counted as a half-metal in HSE06: the minority spin has a gap of 0.07 eV, but the Fermi level lies at or beyond its upper edge.", "The remaining notes are on the crystal's structure and ground state.", "The magnetic order is undecided, since the lowest states are too close to rank with confidence. DFT often gives a metal weak moments that the real one lacks, so this one's may not be real."]}, "run_times": {"this_property": ["HSE06 single point with band energies (15 atoms, 64 k-points, bands at 5 k-points, spin-polarised): 7.2 min on 16 vCPUs (AMD EPYC).", "HSE06 single point with band energies (15 atoms, 64 k-points, bands at 5 k-points, spin-polarised): 2.8 min on 32 vCPUs (AMD EPYC).", "PBEsol+U single point, 2 runs (15 atoms, 25 k-points, spin-polarised): 44 to 59 s each on 4 vCPUs (AMD EPYC).", "PBEsol+U search for the lowest filling of the orbitals (15 atoms, 25 k-points, spin-polarised, light settings): 10 min on 4 vCPUs (AMD EPYC).", "PBEsol+U single point, 2 runs (15 atoms, 25 k-points, spin-polarised): 21 to 22 s each on 4 vCPUs (AMD EPYC).", "Together these used 4.2 vCPU-hours."]}}